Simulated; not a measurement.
{"formula": "C12H19NO4", "space_group": "P2_1", "property": "orbital make-up of the electronic states", "method": {"name": "r²SCAN+rVV10, with Löwdin's projections of the states", "program": "our DFT code", "known_error": "In our tests on 61 crystals, our DFT code and VASP agreed within 0.05 eV on a centre and 1 point on a share nine times in ten, but another choice of orbitals often changes a share by 10 to 60% of itself, and typically moves a centre by 0.1 eV, or by 0.3 for an early metal's d and 0.7 for a metal's p."}, "notes": ["Our DFT code projects the states on free atoms' orbitals, made orthogonal by Löwdin's method, and our own script averages over energy, so counts and shares are approximate.", "A shell's centre is the mean energy of the middle 80% of its filled states, over all its element's atoms, and its marks are the means around their 10% and 90% points. Its count includes its share of the bonds, so a formally empty shell has one too.", "What a shell has below the lowest energy that is counted, as in the 2s bands of N, O and F, is left out, so its count can be short.", "Energies are from the valence-band top, and states are counted down to −12 eV. A shell may have gaps between its marks, so its centre is a mean and needn't be a level. Weight in a distant band can pull a mark far out, and the centre too.", "The shares of the highest filled and the lowest empty state are means over any states that are degenerate with them. Those within 0.3 eV can differ, since a flatter band nearby can outweigh that state.", "The rest of the states lies in shells that aren't named, such as most elements' outer s, or in no orbital, as between the atoms.", "The remaining notes are on the crystal's structure and ground state.", "In a crystal of molecules, the gap in r²SCAN+rVV10 was typically 35 to 45% narrower than by G₀W₀ in our tests."], "structure": {"cell": {"a": 9.327, "b": 5.974, "c": 10.759, "beta": 101.36}, "sites": [["C", "2a", -0.0008, 0, 0.2716], ["C", "2a", 0.0679, 0.657, 0.6454], ["C", "2a", 0.1674, 0.0459, 0.9164], ["C", "2a", 0.2717, 0.4529, 0.1914], ["C", "2a", 0.2995, 0.3109, 0.0794], ["C", "2a", 0.3081, 0.093, 0.5731], ["C", "2a", 0.373, 0.8838, 0.5692], ["C", "2a", 0.3839, 0.4361, 0.9944], ["C", "2a", 0.3828, 0.2604, 0.6493], ["C", "2a", 0.4162, 0.5073, 0.2779], ["C", "2a", 0.4798, 0.7178, 0.2769], ["C", "2a", 0.4902, 0.3413, 0.3564], ["H", "2a", 0.0076, 0.8157, 0.6404], ["H", "2a", 0.0602, 0.6915, 0.4631], ["H", "2a", 0.058, 0.0051, 0.8658], ["H", "2a", 0.0905, 0.1768, 0.0668], ["H", "2a", 0.1009, 0.3662, 0.9524], ["H", "2a", 0.1796, 0.6945, 0.6966], ["H", "2a", 0.149, 0.7148, 0.2078], ["H", "2a", 0.2135, 0.9015, 0.972], ["H", "2a", 0.2003, 0.1253, 0.5169], ["H", "2a", 0.2069, 0.3503, 0.2454], ["H", "2a", 0.2338, 0.0957, 0.8484], ["H", "2a", 0.3259, 0.5882, 0.9578], ["H", "2a", 0.3168, 0.7541, 0.5077], ["H", "2a", 0.3337, 0.4249, 0.6498], ["H", "2a", 0.3587, 0.1601, 0.1177], ["H", "2a", 0.4004, 0.3341, 0.9146], ["H", "2a", 0.42, 0.8472, 0.2178], ["H", "2a", 0.4398, 0.1784, 0.361], ["H", "2a", 0.4912, 0.4816, 0.0489], ["O", "2a", 0.0195, 0.5574, 0.8445], ["O", "2a", 0.066, 0.5688, 0.5246], ["O", "2a", 0.068, 0.8292, 0.3173], ["O", "2a", 0.1913, 0.6421, 0.1399], ["N", "2a", 0.1557, 0.2329, 0.0047]], "relaxed_in": "r²SCAN+rVV10", "starting_structure": "a measured one from the Crystallography Open Database"}, "values": {"filled_shells": {"C 2p": {"electrons_per_atom": 2.8, "centre_eV": -4.45, "lower_mark_eV": -8.3, "upper_mark_eV": -0.8}, "H 1s": {"electrons_per_atom": 0.6, "centre_eV": -5.21, "lower_mark_eV": -9.4, "upper_mark_eV": -2.2}, "O 2p": {"electrons_per_atom": 4.7, "centre_eV": -2.89, "lower_mark_eV": -7.2, "upper_mark_eV": -0.3}, "N 2p": {"electrons_per_atom": 3.5, "centre_eV": -6.83, "lower_mark_eV": -9.7, "upper_mark_eV": -3.2}}, "shares_within_0.3_eV_of_the_valence_band_top_percent": {"C 2p": 56, "O 2p": 37, "H 1s": 5, "the rest": 2}, "shares_within_0.3_eV_of_the_conduction_band_bottom_percent": {"C 2p": 87, "H 1s": 3, "O 2p": 1, "the rest": 9}, "shares_of_the_highest_filled_state_percent": {"C 2p": 80, "O 2p": 14, "H 1s": 4, "the rest": 1}, "shares_of_the_lowest_empty_state_percent": {"C 2p": 88, "H 1s": 2, "O 2p": 1, "the rest": 9}}, "ground_state": {"method": "r²SCAN+rVV10", "program": "our DFT code", "energy_above_hull_meV_per_atom": 135, "magnetic_order": "none"}, "run_times": {"this_property": ["Our DFT code, r²SCAN+rVV10 single point with density of states (72 atoms, 45 k-points, 360-point k-mesh for the density of states): 3.3 min on 16 vCPUs (AMD EPYC)."]}}